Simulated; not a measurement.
{"formula": "SrC2", "space_group": "I4/mmm", "property": "relaxed structure and ground state", "method": {"name": "PBE+D3", "program": "dft", "in_general": "The crystal is relaxed with density functional theory in a plane-wave PAW code, using PBE+D3, with spin. That is PBE, a GGA functional, with the D3(BJ) correction for dispersion forces. DFT starts from a learned potential's guess (PET-MAD or PET-OMat) where that lies near the starting structure, and from the starting structure too where the guess goes far. A few collinear magnetic orders are tried wherever a moment survives, and the relaxation keeps the starting symmetry unless such an order lowers it. All this is at 0 K, for perfectly ordered crystals, without zero-point energy, spin–orbit coupling or a Hubbard U."}, "structure": {"cell": {"a": 4.077, "c": 6.766}, "sites": [["Sr", "2a", 0, 0, 0], ["C", "4e", 0, 0, 0.4069]], "relaxed_in": "PBE+D3", "starting_structure": "a calculated one from the Materials Project", "before_relaxation": {"space_group": "I4/mmm", "cell": {"a": 4.098, "c": 6.813}, "sites": [["Sr", "2a", 0, 0, 0], ["C", "4e", 0, 0, 0.4079]]}}, "values": {"volume_Å3_per_atom": 18.74, "density_g_per_cm3": 3.3, "formation_energy_eV_per_atom": 0.014, "band_gap_eV": 1.6, "least_direct_gap_eV": 2.41, "magnetic_order": "none"}, "notes_on_the_results": {"notes": ["Relaxed SrC₂: space group I4/mmm, 3 atoms in the primitive cell, 18.74 Å³ per atom, 3.30 g/cm³", "Neighbours: Sr has 10 C (2 at 2.75 and 8 at 2.95 Å). C has 1 C at 1.26 Å and 5 Sr (1 at 2.75 and 4 at 2.95 Å).", "Formation energy: 0.014 eV per atom, from fcc Sr (space group Fm-3m) and graphite (space group P6_3/mmc).", "Magnetism: no moments survive from a start with parallel spins.", "Band gap (PBE+D3): 1.60 eV, indirect, from a point near k = (0.02, 0, 0.76) to the zone-boundary point k = (0.5, 0.5, 0). The least direct gap is 2.41 eV, at the zone-boundary point k = (0.5, 0.5, 0). Here k is in the reciprocal axes of the conventional cell."]}, "run_times": {"this_calculation": ["PBE+D3 single point, 2 runs (3 atoms): 1 s (9×9×9 k-mesh) and 3 s (144 k-points, spin-polarised) on 4 vCPUs (Intel Xeon).", "PBE+D3 relaxation (3 atoms, 144 k-points, 6 steps): 9 s on 4 vCPUs (Intel Xeon).", "PBE+D3 single point with band energies, 3 runs (3 atoms, 200 k-points): from 1 s (bands at 16 k-points) to 2 s (bands at 102 k-points) on 4 vCPUs (Intel Xeon), summing to 4 s.", "s-dftd3, D3 dispersion energies at several volumes (3 atoms): 1 s on 4 vCPUs (AMD EPYC).", "Together these used 72 vCPU-seconds."]}}